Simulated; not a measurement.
{"series": "Ions by the loss of H from MH3(OMe), in the gas", "what_changes": "the central atom, M", "about": "These values are gathered from the members' own records, and the series may have further members that aren't given here. A pair of members is compared in the methods that have both. The methods disagree on it if two put it in opposite orders, each by more than any stated margin, and it's otherwise too close to tell if one is within that margin. Signs are counted likewise. A percentage is null where the mean size is within the margin. Agreement between methods doesn't show that they're right.", "quantities": [{"quantity": "the threshold at 0 K of dissociative attachment, with the electron on what is lost, in eV", "methods_and_checks": ["A threshold is the least energy that an electron has to bring for the parts at rest, with no barrier or resonance calculated, and a negative one means that the step gives out energy. Single points in PySCF, in a triple-zeta basis with diffuse functions (quadruple zeta for CCSD(T)), on ωB97X-D3(BJ) structures, with a shared spin–orbit shift and, unless the value is vertical, zero-point energy. A member may never have been made. Each ion has the lowest form that any start reached. Other isomers weren't searched for, and may lie lower. Thresholds of attachment aren't checked against measurements."], "members": [{"member": "e⁻ + SiH3(OMe) → SiH2(OMe) + H⁻", "ωB97M-V": 3.18, "PBE0-D3(BJ)": 3.13, "r²SCAN-D4": 3.04, "B2GP-PLYP-D3(BJ)": 3.33, "CCSD(T)": 3.22}, {"member": "e⁻ + GeH3(OMe) → GeH2(OMe) + H⁻", "ωB97M-V": 2.71, "PBE0-D3(BJ)": 2.78, "r²SCAN-D4": 2.69, "B2GP-PLYP-D3(BJ)": 2.94, "CCSD(T)": 2.84}, {"member": "e⁻ + SnH3(OMe) → SnH2(OMe) + H⁻", "ωB97M-V": 2.37, "PBE0-D3(BJ)": 2.42, "r²SCAN-D4": 2.31, "B2GP-PLYP-D3(BJ)": 2.55, "CCSD(T)": 2.44}], "agreement": {"margin": 0.05, "all methods": {"on_each_member's_sign": {"agree": 3, "disagree": 0}, "on_each_pair's_order": {"agree": 3, "disagree": 0}}, "PBE0-D3(BJ) against ωB97M-V": {"on_each_member's_sign": {"agree": 3, "disagree": 0}, "on_each_pair's_order": {"agree": 3, "disagree": 0}, "mean_difference": 0.0233, "mean_absolute_difference_as_percent_of_the_mean_size": 2.1, "mean_absolute_difference_in_changes_between_members_as_percent_of_their_mean_size": 14.8}, "r²SCAN-D4 against ωB97M-V": {"on_each_member's_sign": {"agree": 3, "disagree": 0}, "on_each_pair's_order": {"agree": 3, "disagree": 0}, "mean_difference": -0.0733, "mean_absolute_difference_as_percent_of_the_mean_size": 2.7, "mean_absolute_difference_in_changes_between_members_as_percent_of_their_mean_size": 14.8}, "B2GP-PLYP-D3(BJ) against ωB97M-V": {"on_each_member's_sign": {"agree": 3, "disagree": 0}, "on_each_pair's_order": {"agree": 3, "disagree": 0}, "mean_difference": 0.187, "mean_absolute_difference_as_percent_of_the_mean_size": 6.8, "mean_absolute_difference_in_changes_between_members_as_percent_of_their_mean_size": 9.9}, "CCSD(T) against ωB97M-V": {"on_each_member's_sign": {"agree": 3, "disagree": 0}, "on_each_pair's_order": {"agree": 3, "disagree": 0}, "mean_difference": 0.08, "mean_absolute_difference_as_percent_of_the_mean_size": 2.9, "mean_absolute_difference_in_changes_between_members_as_percent_of_their_mean_size": 11.1}}}, {"quantity": "the threshold at 0 K of dissociative ionisation, in eV", "methods_and_checks": ["A threshold is the least energy that an electron has to bring for the parts at rest, with no barrier or resonance calculated, and a negative one means that the step gives out energy. Single points in PySCF, in a triple-zeta basis with diffuse functions (quadruple zeta for CCSD(T)), on ωB97X-D3(BJ) structures, with a shared spin–orbit shift and, unless the value is vertical, zero-point energy. A member may never have been made. Each ion has the lowest form that any start reached. Other isomers weren't searched for, and may lie lower. The check that follows covers only the members that are marked as within it. On 16 measured thresholds of dissociative ionisation (of halomethanes, three hydrides and three carbonyls), ωB97M-V is off by a mean of 0.25 eV (2.1%), which passes the limit of 3% that was set beforehand, as do its trends."], "members": [{"member": "e⁻ + SiH3(OMe) → SiH2(OMe)⁺ + H + 2 e⁻", "ωB97M-V": 10.84, "PBE0-D3(BJ)": 10.83, "r²SCAN-D4": 10.89, "B2GP-PLYP-D3(BJ)": 10.77, "CCSD(T)": 10.92}, {"member": "e⁻ + GeH3(OMe) → GeH2(OMe)⁺ + H + 2 e⁻", "ωB97M-V": 10.73, "PBE0-D3(BJ)": 10.69, "r²SCAN-D4": 10.76, "B2GP-PLYP-D3(BJ)": 10.65, "CCSD(T)": 10.79}, {"member": "e⁻ + SnH3(OMe) → SnH2(OMe)⁺ + H + 2 e⁻", "ωB97M-V": 10.43, "PBE0-D3(BJ)": 10.34, "r²SCAN-D4": 10.39, "B2GP-PLYP-D3(BJ)": 10.31, "CCSD(T)": 10.45}], "agreement": {"margin": 0.05, "all methods": {"on_each_member's_sign": {"agree": 3, "disagree": 0}, "on_each_pair's_order": {"agree": 3, "disagree": 0}}, "PBE0-D3(BJ) against ωB97M-V": {"on_each_member's_sign": {"agree": 3, "disagree": 0}, "on_each_pair's_order": {"agree": 3, "disagree": 0}, "mean_difference": -0.0467, "mean_absolute_difference_as_percent_of_the_mean_size": 0.4, "mean_absolute_difference_in_changes_between_members_as_percent_of_their_mean_size": 19.5}, "r²SCAN-D4 against ωB97M-V": {"on_each_member's_sign": {"agree": 3, "disagree": 0}, "on_each_pair's_order": {"agree": 3, "disagree": 0}, "mean_difference": 0.0133, "mean_absolute_difference_as_percent_of_the_mean_size": 0.4, "mean_absolute_difference_in_changes_between_members_as_percent_of_their_mean_size": 22.0}, "B2GP-PLYP-D3(BJ) against ωB97M-V": {"on_each_member's_sign": {"agree": 3, "disagree": 0}, "on_each_pair's_order": {"agree": 3, "disagree": 0}, "mean_difference": -0.09, "mean_absolute_difference_as_percent_of_the_mean_size": 0.8, "mean_absolute_difference_in_changes_between_members_as_percent_of_their_mean_size": 12.2}, "CCSD(T) against ωB97M-V": {"on_each_member's_sign": {"agree": 3, "disagree": 0}, "on_each_pair's_order": {"agree": 3, "disagree": 0}, "mean_difference": 0.0533, "mean_absolute_difference_as_percent_of_the_mean_size": 0.5, "mean_absolute_difference_in_changes_between_members_as_percent_of_their_mean_size": 14.6}}}, {"quantity": "the threshold at 0 K of dissociative attachment, with the electron on what remains, in eV", "methods_and_checks": ["A threshold is the least energy that an electron has to bring for the parts at rest, with no barrier or resonance calculated, and a negative one means that the step gives out energy. Single points in PySCF, in a triple-zeta basis with diffuse functions (quadruple zeta for CCSD(T)), on ωB97X-D3(BJ) structures, with a shared spin–orbit shift and, unless the value is vertical, zero-point energy. A member may never have been made. Each ion has the lowest form that any start reached. Other isomers weren't searched for, and may lie lower. Thresholds of attachment aren't checked against measurements."], "members": [{"member": "e⁻ + SiH3(OMe) → SiH2(OMe)⁻ + H", "ωB97M-V": 2.56, "PBE0-D3(BJ)": 2.5, "r²SCAN-D4": 2.56, "B2GP-PLYP-D3(BJ)": 2.67, "CCSD(T)": 2.63}, {"member": "e⁻ + GeH3(OMe) → GeH2(OMe)⁻ + H", "ωB97M-V": 1.62, "PBE0-D3(BJ)": 1.61, "r²SCAN-D4": 1.61, "B2GP-PLYP-D3(BJ)": 1.71, "CCSD(T)": 1.72}, {"member": "e⁻ + SnH3(OMe) → SnH2(OMe)⁻ + H", "ωB97M-V": 0.94, "PBE0-D3(BJ)": 0.88, "r²SCAN-D4": 0.87, "B2GP-PLYP-D3(BJ)": 0.9, "CCSD(T)": 0.94}], "agreement": {"margin": 0.05, "all methods": {"on_each_member's_sign": {"agree": 3, "disagree": 0}, "on_each_pair's_order": {"agree": 3, "disagree": 0}}, "PBE0-D3(BJ) against ωB97M-V": {"on_each_member's_sign": {"agree": 3, "disagree": 0}, "on_each_pair's_order": {"agree": 3, "disagree": 0}, "mean_difference": -0.0433, "mean_absolute_difference_as_percent_of_the_mean_size": 2.5, "mean_absolute_difference_in_changes_between_members_as_percent_of_their_mean_size": 3.1}, "r²SCAN-D4 against ωB97M-V": {"on_each_member's_sign": {"agree": 3, "disagree": 0}, "on_each_pair's_order": {"agree": 3, "disagree": 0}, "mean_difference": -0.0267, "mean_absolute_difference_as_percent_of_the_mean_size": 1.6, "mean_absolute_difference_in_changes_between_members_as_percent_of_their_mean_size": 4.3}, "B2GP-PLYP-D3(BJ) against ωB97M-V": {"on_each_member's_sign": {"agree": 3, "disagree": 0}, "on_each_pair's_order": {"agree": 3, "disagree": 0}, "mean_difference": 0.0533, "mean_absolute_difference_as_percent_of_the_mean_size": 4.7, "mean_absolute_difference_in_changes_between_members_as_percent_of_their_mean_size": 9.3}, "CCSD(T) against ωB97M-V": {"on_each_member's_sign": {"agree": 3, "disagree": 0}, "on_each_pair's_order": {"agree": 3, "disagree": 0}, "mean_difference": 0.0567, "mean_absolute_difference_as_percent_of_the_mean_size": 3.3, "mean_absolute_difference_in_changes_between_members_as_percent_of_their_mean_size": 6.2}}}]}